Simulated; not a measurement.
{"formula": "CuScHfSe4", "space_group": "Imma", "property": "Seebeck coefficient against doping and temperature", "of": {"carriers": "holes"}, "method": {"name": "Boltzmann equation at a constant relaxation time, on r²SCAN's bands with spin–orbit coupling", "program": "The DFT code and BoltzTraP2 26.3.1", "known_error": "In our tests on six undoped semimetals at 300 K, it had the wrong sign in four, and missed the measured coefficients by 9 to 177 μV/K. In later tests with the DFT code on ScAs and WSi₂, whose bands overlap by over 1 eV, it had the right signs, and missed their small coefficients by up to 7 μV/K. In our tests on 18 doped crystals with gaps under 1 eV in r²SCAN, it missed 76 measured coefficients by 24 μV/K in the median, and nine in ten by under 100."}, "notes": ["BoltzTraP2 interpolated the bands from 128 k-points that symmetry leaves distinct, and misses further points near the edges by about 3 meV.", "The undoped values hang on the gap, and the coefficient above all on the assumption that electrons and holes have the same relaxation time.", "Each mass is that of one parabolic band with as many holes and the same conductivity or Seebeck coefficient. Those are of the holes alone, and count the undoped crystal's own among them.", "The values without an axis are for grains of all orientations side by side.", "While one sign of carrier conducts, the coefficient depends on how the relaxation time changes with energy, and not on its length. The second set of values has scattering in proportion to the density of states, which in doped crystals missed measurements by more, nearly always falling short, and sometimes had the wrong sign.", "Doping only moves the Fermi level in the static crystal's bands, which is crude at 10²¹ per cm³. Phonon drag and polarons are left out, and whether the crystal can be so doped or so heated isn't calculated.", "The remaining notes are on the crystal's structure and ground state.", "r²SCAN puts Cu's and Ag's filled d levels too high, so such a compound's gap is typically 0.6 to 1.1 eV too narrow, and can close."], "caution": "Some of these results are doubtful; see the notes after them.", "values": {"net_doping_per_cm3": [1e+18, 1e+19, 1e+20, 1e+21], "seebeck_coefficient_microvolt_per_K": {"300 K": [-3, 109, 100, 42], "600 K": [-1, 40, 158, 78], "900 K": [2, 22, 147, 107]}, "seebeck_coefficient_with_scattering_by_density_of_states_microvolt_per_K": {"300 K": [-88, -28, 39, 14], "600 K": [-76, -70, 23, 25], "900 K": [-64, -63, -26, 33]}, "seebeck_coefficient_by_axis_microvolt_per_K": {"a": {"300 K": [45, 134, 94, 41], "600 K": [15, 57, 156, 79], "900 K": [-2, 19, 148, 108]}, "b": {"300 K": [-45, 77, 106, 42], "600 K": [-27, 12, 158, 78], "900 K": [-17, 1, 136, 106]}, "c": {"300 K": [-4, 111, 101, 41], "600 K": [13, 53, 161, 78], "900 K": [29, 48, 159, 107]}}, "conductivity_over_relaxation_time_1e18_per_ohm_m_s": {"300 K": [0.71, 0.83, 4.6, 34], "600 K": [2.1, 2.1, 4.5, 33], "900 K": [4.0, 3.9, 5.3, 32]}, "conductivity_over_relaxation_time_by_axis_1e18_per_ohm_m_s": {"a": {"300 K": [0.67, 0.92, 4.9, 34], "600 K": [2.0, 2.0, 4.8, 34], "900 K": [4.0, 4.0, 5.4, 32]}, "b": {"300 K": [0.75, 0.77, 4.2, 33], "600 K": [2.2, 2.2, 4.3, 32], "900 K": [4.2, 4.2, 5.2, 31]}, "c": {"300 K": [0.69, 0.81, 4.6, 34], "600 K": [2.0, 2.0, 4.5, 34], "900 K": [3.7, 3.7, 5.2, 32]}}, "undoped_seebeck_coefficient_microvolt_per_K": {"300 K": -18, "600 K": -5, "900 K": 0}, "undoped_seebeck_coefficient_with_scattering_by_density_of_states_microvolt_per_K": {"300 K": -91, "600 K": -76, "900 K": -64}, "undoped_seebeck_coefficient_by_axis_microvolt_per_K": {"a": {"300 K": 28, "600 K": 10, "900 K": -4}, "b": {"300 K": -58, "600 K": -31, "900 K": -19}, "c": {"300 K": -19, "600 K": 9, "900 K": 27}}, "undoped_conductivity_over_relaxation_time_1e18_per_ohm_m_s": {"300 K": 0.72, "600 K": 2.1, "900 K": 4.0}, "undoped_conductivity_over_relaxation_time_by_axis_1e18_per_ohm_m_s": {"a": {"300 K": 0.67, "600 K": 2.0, "900 K": 4.0}, "b": {"300 K": 0.78, "600 K": 2.2, "900 K": 4.2}, "c": {"300 K": 0.7, "600 K": 2.0, "900 K": 3.7}}, "undoped_carriers_of_each_sign_per_cm3": {"300 K": 4.9e+18, "600 K": 1.7e+19, "900 K": 3.9e+19}, "fermi_level_below_the_valence_band_top_eV": {"300 K": [-0.02, 0.01, 0.1, 0.34], "600 K": [-0.04, -0.03, 0.07, 0.33], "900 K": [-0.06, -0.05, 0.03, 0.31]}, "conductivity_mass_in_electron_masses": {"300 K": [0.52, 0.53, 0.61, 0.83], "600 K": [0.62, 0.62, 0.67, 0.85], "900 K": [0.71, 0.71, 0.73, 0.89]}, "seebeck_mass_in_electron_masses": {"300 K": [0.62, 0.63, 0.79, 1.4], "600 K": [0.8, 0.81, 0.9, 1.4], "900 K": [0.98, 0.98, 1.0, 1.3]}, "highest_power_factor_over_relaxation_time_1e10_W_per_m_K2_s": {"300 K": 5.8, "600 K": 20, "900 K": 36}, "doping_at_that_power_factor_per_cm3": {"300 K": 1e+21, "600 K": 1e+21, "900 K": 9e+20}, "seebeck_coefficient_at_that_power_factor_microvolt_per_K": {"300 K": 42, "600 K": 80, "900 K": 113}, "with_a_coefficient_of_at_least_100_microvolt_per_K": {"highest_power_factor_over_relaxation_time_1e10_W_per_m_K2_s": {"300 K": 4.6, "600 K": 19}, "doping_at_that_power_factor_per_cm3": {"300 K": 1e+20, "600 K": 5e+20}, "seebeck_coefficient_at_that_power_factor_microvolt_per_K": {"300 K": 100, "600 K": 101}}, "gap_of_these_bands_eV": 0.02}, "structure": {"cell": {"a": 7.692, "b": 7.707, "c": 10.906}, "sites": [["Cu", "4e", 0, 0.25, 0.6198], ["Sc", "4a", 0, 0, 0], ["Hf", "4c", 0.25, 0.25, 0.25], ["Se", "8h", 0, 0.0066, 0.2494], ["Se", "8i", 0.2443, 0.25, 0.0062]], "relaxed_in": "r²SCAN", "starting_structure": "a calculated one from the Alexandria database"}, "ground_state": {"method": "r²SCAN", "program": "dft", "energy_above_hull_meV_per_atom": 0, "magnetic_order": "none"}, "notes_on_the_results": {"notes": ["The undoped crystal's own electrons and holes change the coefficient by 10 μV/K or more up to 10¹⁹ per cm³ at 300 K, up to 10²⁰ at 600 K and up to 10²⁰ at 900 K, and the second set's often at heavier doping and lower temperature too. Those values, of which some even have their sign reversed, hang on the gap, and on giving electrons and holes the same relaxation time. r²SCAN usually makes a gap too narrow. HSE06 gives these bands a gap of 0.47 eV.", "The bands have a gap of 0.02 eV, against a gap or overlap of under 0.05 eV without spin–orbit coupling. A narrow gap or an overlap can change much with the method, and these results with it.", "Within 0.3 eV of their top, the valence bands have maxima at a point near k = (0, 0.06, 0.03) (one valley) and at Γ (one valley, 0.26 eV lower). Here k is in the reciprocal axes of the conventional cell. Valleys with a barrier of under 15 meV between them count as one.", "If the real crystal has a gap, even HSE06 may leave it too narrow or closed, since the structure was relaxed without one, which can move the bonds that set it.", "The highest power factor is sought among the dopings of 10¹⁷ to 10²¹ per cm³ that give the coefficient the carriers' own sign, and leave the Fermi level within 0.5 eV of the gap. At 300 K it is still rising at one of those limits. At 300 and 600 K its coefficient is under 100 μV/K in size, so the carriers' own conduction of heat would leave a poor thermoelectric."]}, "run_times": {"this_property": ["r²SCAN+SOC single point with band energies, 3 runs (14 atoms, 192 k-points): from 48 s (bands at 27 k-points) to 96 s (bands at 75 k-points) on 16 vCPUs (Intel Xeon), summing to 3.8 min.", "BoltzTraP2, band interpolation and Boltzmann transport (14 atoms, 9 bands, 128 irreducible k-points): 4 s on 4 vCPUs (AMD EPYC).", "BoltzTraP2, band interpolation and search for valleys (14 atoms, 9 bands, 128 irreducible k-points): 2 s on 4 vCPUs (AMD EPYC).", "Together these used 60 vCPU-minutes."]}}